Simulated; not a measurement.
{"formula": "TiMnFeGe", "space_group": "F-43m", "property": "surface energy and work function", "of": {"face": "(1 1 1)", "terminations": ["Ti, with Fe at 0.87 Å beneath it as cut", "Mn, with Ge at 0.87 Å beneath it as cut"]}, "method": {"name": "r²SCAN on a slab", "program": "dft", "known_error": "In our r²SCAN tests on four faces of Fe and Ni, work functions were 0.25 to 1.0 eV too low, and Fe's mean surface energy matched measurement; other magnets' are untested."}, "notes": ["The slab was started in the crystal's magnetic order, and no other was tried at the face.", "The surface stress is rough: in our test on one face of a metal, it went from 0.8 to 1.9 N/m with the mesh and the thickness.", "The moments are sizes, for each element's outermost atoms, however deep those lie. Each is within a sphere whose radius is about 0.4 of its atom's shortest bond, so a change in that bond at the face changes the value by that alone.", "The cut breaks 19.1 Mn–Fe (3.01 Å), 19.1 Ti–Ge (3.01 Å), 19.1 Ti–Mn (2.61 Å), 6.4 Fe–Ge (2.61 Å), 6.4 Mn–Ge (2.61 Å) and 6.4 Ti–Fe (2.61 Å) bonds per nm², for the two new faces together.", "The slab's two sides differ, so its energy and stress are their means, and any pair of numbers is in the order of the terminations.", "The slab is bare and stoichiometric. A learned potential (PET-OMat) chose its cut and starting positions, from which r²SCAN relaxed it, with its middle held. A reconstruction may have been missed, and no other thickness was tried.", "The remaining notes are on the crystal's structure and ground state.", "r²SCAN puts the magnetic metals Cr, Fe and Co too low in energy beside many of their compounds, so one that has been made can seem unstable, most of all where that element is among its competing phases.", "r²SCAN can give a metal moments that are too large, or that the real one lacks, and can choose the wrong order."], "structure": {"cell": {"a": 6.023}, "sites": [["Ti", "4a", 0, 0, 0], ["Mn", "4c", 0.25, 0.25, 0.25], ["Fe", "4d", 0.75, 0.75, 0.75], ["Ge", "4b", 0.5, 0.5, 0.5]], "relaxed_in": "r²SCAN", "starting_structure": "a calculated one from the Open Quantum Materials Database", "slab": {"atoms": 12, "thickness_A": 10.4, "surface_cell": {"a": 4.26, "b": 4.26, "gamma": 120.0}}}, "values": {"mean_surface_energy_J_per_m2": 1.71, "work_function_eV": [3.58, 3.18], "mean_tensile_surface_stress_averaged_over_directions_N_per_m": 2.3, "outer_atoms_move_out_from_slab_middle_A": [{"Ti": -0.09}, {"Mn": -0.05}], "moment_within_spheres_of_topmost_atoms_μB": [{"Ti": 1.3, "Fe": 2.29, "Mn": 3.2}, {"Ti": 0.95, "Fe": 2.74, "Mn": 3.95}], "their_moment_within_spheres_in_the_crystal_μB": [{"Ti": 0.95, "Fe": 2.57, "Mn": 3.39}, {"Ti": 0.95, "Fe": 2.57, "Mn": 3.39}]}, "ground_state": {"method": "r²SCAN", "program": "dft", "energy_above_hull_meV_per_atom": 184, "magnetic_order": "ferrimagnetic"}, "run_times": {"this_property": ["The learned potential PET-OMat, first guess at the structure, which DFT may not use (4 atoms): 6 s on 4 vCPUs (AMD EPYC).", "The learned potential PET-OMat, screening and relaxations of candidate slabs, 3 runs (at most 96 atoms): from 30 s (1 face) to 83 s (8 faces) on 16 vCPUs, summing to 2.4 min.", "r²SCAN relaxation in a fixed cell, 3 runs (spin-polarised, cell with vacuum): from 21 s (12 atoms, 81 k-points, 5 steps) to 99 s (20 atoms, 54 k-points, 6 steps) on 16 vCPUs (Intel Xeon), summing to 3.0 min.", "r²SCAN single point, 3 runs (spin-polarised, cell with vacuum): from 23 s (12 atoms, 169 k-points) to 62 s (20 atoms, 117 k-points) on 16 vCPUs (Intel Xeon), summing to 2.4 min.", "r²SCAN single point, 3 runs (4 atoms, spin-polarised): from 93 s (3,718 k-points) to 5.3 min (3,627 k-points) on 4 vCPUs (Intel Xeon), summing to 9.2 min.", "Together these used 2.7 vCPU-hours.", "These runs were for 3 cuts of its faces together."]}}